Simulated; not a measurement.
{"material": "Hf₃Rh₅ on O-terminated diamond(111)", "family": "contacts to diamond", "design": {"semiconductor": "diamond", "face": "(111)", "contact": "Hf3Rh5", "termination": "O"}, "name": "Hf₃Rh₅ on O-terminated diamond(111)", "semiconductor": "diamond", "semiconductor_face": "(111)", "contact": "Hf3Rh5", "contact_structure": "relaxed from COD 1523697", "contact_space_group": "Pbam", "spin": "none, so any magnetic order is left out", "terminating_element": "O", "segregated_element": null, "method": "Periodic cells of alternating semiconductor and contact, each with two interfaces and its own orientation of the contact, which takes the strain. The learned potential PET-MAD chose each cell's endings and arrangement. Our DFT code then relaxed all but the semiconductor's middle in r²SCAN (PAW, 480 eV). A barrier joins r²SCAN's Fermi level to the bulk's HSE06 band edges through the electrostatic potential in that middle, with spin–orbit coupling in the valence edge. It and the interface energy are means of the cell's two interfaces. The interface energy is against the bulk semiconductor and the strained contact, whose strain energy is the learned potential's, at the chemical potentials given, which are in the middle of any range that is left free, and against the pure element for any added atoms. That with no reservoir has each cell at the potentials that favour it least, of those that the two crystals allow. A relaxation has settled once its forces are under 0.12 eV/Å and the next step promises under 0.03 eV, or once they are under 0.35 eV/Å and two steps have gained under 0.03 eV.", "check_against_measurements": {"summary": "This method failed its comparison with measurements on such contacts. Against published hole barriers of 38 contacts on bare or terminated diamond, it was 0.62 eV off (root mean square), and 0.31 eV too high on average. The difference between two contacts or terminations was 0.66 eV off, which ties with the 0.67 eV of predicting none. Compounds and interface energies are unchecked. That comparison came before terminated faces were made to keep their order, and a rerun of most of those cases was no better. The calculated gap is 5.30 eV, against a measured 5.47 (as quoted by Baumann and Nemanich, Journal of Applied Physics 83, 2072, 1998). So these values are this method's, and aren't known to be a real contact's.", "properties": {}}, "notes": ["with one cell, the barrier is that of the arrangement found, and another search could give a different one", "the interface energy includes the added atoms' binding, against their own gas or crystal, so it can be negative", "every interface is clean and at 0 K; the search lets the outer 3 to 4 Å of each crystal mix, which for a reactive metal can take up most or all of the contact, as that may be only 11 Å thick", "the search is short and can miss the lowest arrangement, and the barriers have no image lowering or band bending", "the k-mesh is shifted to leave out the zone's centre, so states at a band's very edge aren't sampled; a negative barrier means that the Fermi level lies in the band, and its size is rough", "VASP supplied the band edges' small steps from the k-mesh to the true extrema, and the spin–orbit shift", "each face has one terminating atom for each of its outer atoms, and the search favoured arrangements that keep that layer on it under the contact"], "electron_barrier_eV": 4.05, "hole_barrier_eV": 1.24, "hse06_band_gap_eV": 5.3, "interface_energy_J_per_m2": -4.31, "interface_energy_with_no_reservoir_J_per_m2": -3.79, "values_are": "means over the cells", "cells_without_a_result": 0, "barrier_standard_error_eV": 0.52, "barrier_standard_error_is": "from the 0.52 eV by which such a contact's cells usually scatter", "chemical_potentials_against_the_elements_eV": {"C": 0.0, "Hf": -1.26, "Rh": -0.76}, "cells": [{"contact_face": "(110)", "contact_strains_percent": [3.3, 2.2], "area_angstrom2": 54.9, "formula": "C200Hf16O20Rh22", "electron_barrier_eV": 4.05, "hole_barrier_eV": 1.24, "interface_energy_J_per_m2": -4.31, "k_mesh": [6, 2, 1], "largest_force_eV_per_angstrom": 0.262, "relaxation_settled": true, "thickest_mixed_layer_angstrom": 0.0, "contact_atoms": 38, "contact_atoms_over_3.6_angstrom_from_the_semiconductors": 28, "structure_from_the_learned_potential": {"lattice_angstrom": [[0.0, 4.361, 0.0], [-12.589, 0.0, 0.0], [4.816, 0.329, 34.809]], "species": ["Rh", "Rh", "Rh", "Rh", "Rh", "Hf", "Hf", "Hf", "Hf", "O", "O", "O", "O", "O", "O", "O", "O", "O", "O", "C", "C", "C", "C", "C", "C", "C", "C", "C", "C", "C", "C", "C", "C", "C", "C", "C", "C", "C", "C", "C", "C", "C", "C", "C", "C", "C", "C", "C", "C", "C", "C", "C", "C", "C", "C", "C", "C", "C", "C", "C", "C", "C", "C", "C", "C", "C", "C", "C", "C", "C", "C", "C", "C", "C", "C", "C", "C", "C", "C", "C", "C", "C", "C", "C", "C", "C", "C", "C", "C", "C", "C", "C", "C", "C", "C", "C", "C", "C", "C", "C", "C", "C", "C", "C", "C", "C", "C", "C", "C", "C", "C", "C", "C", "C", "C", "C", "C", "C", "C", "C", "C", "C", "C", "C", "C", "C", "C", "C", "C", "C", "C", "C", "C", "C", "C", "C", "C", "C", "C", "C", "C", "C", "C", "C", "C", "C", "C", "C", "C", "C", "C", "C", "C", "C", "C", "C", "C", "C", "C", "C", "C", "C", "C", "C", "C", "C", "C", "C", "C", "C", "C", "C", "C", "C", "C", "C", "C", "C", "C", "C", "C", "C", "C", "C", "C", "C", "C", "C", "C", "C", "C", "C", "C", "C", "C", "C", "C", "C", "C", "C", "C", "C", "C", "C", "C", "C", "C", "C", "C", "C", "C", "C", "C", "C", "C", "C", "C", "C", "C", "O", "O", "O", "O", "O", "O", "O", "O", "O", "O", "Hf", "Hf", "Hf", "Hf", "Rh", "Rh", "Rh", "Rh", "Rh", "Hf", "Rh", "Rh", "Hf", "Rh", "Rh", "Hf", "Rh", "Rh", "Hf", "Hf", "Rh", "Rh", "Hf", "Rh", "Rh", "Hf", "Rh", "Rh", "Hf"], "cartesian_positions_angstrom": [[-11.086, 2.057, -13.038], [-3.077, 4.046, -12.983], [-5.33, 2.025, -12.764], [-7.327, 4.278, -12.63], [-10.055, 4.291, -11.293], [-0.09, 4.211, -11.346], [-2.704, 1.805, -11.275], [-8.488, 2.124, -11.237], [-5.215, 4.215, -11.056], [-1.325, 0.771, -9.977], [-11.418, 0.74, -9.943], [-0.014, 2.904, -9.928], [-10.011, 2.789, -9.923], [-8.744, 0.707, -9.847], [-7.465, 2.936, -9.826], [-3.798, 0.744, -9.865], [-2.534, 2.989, -9.812], [-6.317, 0.759, -9.782], [-5.011, 2.832, -9.775], [-11.339, 0.721, -8.536], [-1.276, 0.746, -8.535], [-0.004, 2.91, -8.541], [-10.048, 2.899, -8.52], [-8.812, 0.72, -8.462], [-7.533, 2.914, -8.452], [-2.522, 2.929, -8.448], [-6.299, 0.738, -8.415], [-3.787, 0.74, -8.453], [-5.032, 2.899, -8.413], [-11.324, 3.63, -8.018], [-0.005, 1.46, -8.017], [-10.077, 1.451, -7.991], [-1.257, 3.652, -7.978], [-8.807, 3.634, -7.953], [-2.522, 1.463, -7.962], [-7.557, 1.458, -7.923], [-6.289, 3.638, -7.905], [-3.779, 3.646, -7.92], [-5.036, 1.458, -7.904], [-11.33, 3.635, -6.456], [-12.588, 1.455, -6.458], [-10.077, 1.45, -6.44], [-1.249, 3.647, -6.434], [-8.817, 3.63, -6.415], [-7.56, 1.45, -6.4], [-2.512, 1.456, -6.42], [-3.769, 3.642, -6.397], [-6.291, 3.638, -6.386], [-5.035, 1.454, -6.387], [-11.33, 2.183, -5.936], [-12.584, 4.369, -5.93], [-1.253, 2.185, -5.926], [-10.077, 4.359, -5.921], [-8.817, 2.179, -5.903], [-2.508, 4.366, -5.901], [-7.557, -0.004, -5.89], [-3.772, 2.183, -5.89], [-6.299, 2.183, -5.879], [-5.028, 0.003, -5.872], [-12.588, 0.002, -4.377], [-1.254, 2.187, -4.373], [-11.334, 2.178, -4.378], [-10.075, 0.004, -4.37], [-8.825, 2.183, -4.362], [-2.504, 0.008, -4.363], [-7.561, -0.001, -4.359], [-3.767, 2.175, -4.356], [-6.294, 2.178, -4.35], [-5.032, 4.364, -4.346], [-3.767, 0.724, -3.844], [-5.029, 2.909, -3.845], [-1.252, 0.733, -3.856], [-2.514, 2.914, -3.852], [-11.335, 0.724, -3.86], [0.002, 2.91, -3.86], [-8.813, 0.731, -3.851], [-10.08, 2.91, -3.856], [-6.298, 0.725, -3.843], [-7.557, 2.907, -3.849], [-3.777, 0.727, -2.313], [-5.036, 2.907, -2.313], [-1.259, 0.727, -2.313], [-2.518, 2.907, -2.313], [-11.33, 0.727, -2.313], [0.0, 2.907, -2.313], [-8.812, 0.727, -2.313], [-10.071, 2.907, -2.313], [-6.294, 0.727, -2.313], [-7.553, 2.907, -2.313], [-2.518, 1.454, -1.799], [-3.777, 3.634, -1.799], [0.0, 1.454, -1.799], [-1.259, 3.634, -1.799], [-10.071, 1.454, -1.799], [-11.33, 3.634, -1.799], [-7.553, 1.454, -1.799], [-8.812, 3.634, -1.799], [-5.036, 1.454, -1.799], [-6.294, 3.634, -1.799], [-2.518, 1.454, -0.257], [-3.777, 3.634, -0.257], [0.0, 1.454, -0.257], [-1.259, 3.634, -0.257], [-10.071, 1.454, -0.257], [-11.33, 3.634, -0.257], [-7.553, 1.454, -0.257], [-8.812, 3.634, -0.257], [-5.036, 1.454, -0.257], [-6.294, 3.634, -0.257], [-1.259, 2.18, 0.257], [-2.518, 4.361, 0.257], [-11.33, 2.18, 0.257], [0.0, 4.361, 0.257], [-8.812, 2.18, 0.257], [-10.071, 4.361, 0.257], [-6.294, 2.18, 0.257], [-7.553, 4.361, 0.257], [-3.777, 2.18, 0.257], [-5.036, 4.361, 0.257], [-1.259, 2.18, 1.799], [-2.518, 4.361, 1.799], [-11.33, 2.18, 1.799], [0.0, 4.361, 1.799], [-8.812, 2.18, 1.799], [-10.071, 4.361, 1.799], [-6.294, 2.18, 1.799], [-7.553, 4.361, 1.799], [-3.777, 2.18, 1.799], [-5.036, 4.361, 1.799], [0.0, 2.907, 2.313], [-1.259, 0.727, 2.313], [-10.071, 2.907, 2.313], [-11.33, 0.727, 2.313], [-7.553, 2.907, 2.313], [-8.812, 0.727, 2.313], [-5.036, 2.907, 2.313], [-6.294, 0.727, 2.313], [-2.518, 2.907, 2.313], [-3.777, 0.727, 2.313], [0.001, 2.906, 3.849], [-1.264, 0.729, 3.846], [-10.073, 2.911, 3.853], [-11.332, 0.727, 3.852], [-7.558, 2.902, 3.854], [-8.811, 0.723, 3.855], [-5.04, 2.907, 3.849], [-6.296, 0.725, 3.854], [-2.518, 2.908, 3.843], [-3.78, 0.724, 3.85], [-3.779, 3.63, 4.359], [-1.257, 3.636, 4.359], [-2.522, 1.458, 4.359], [-12.59, 1.453, 4.36], [-5.04, 1.455, 4.368], [-6.302, 3.63, 4.369], [-11.33, 3.635, 4.37], [-7.555, 1.449, 4.375], [-10.069, 1.453, 4.368], [-8.812, 3.63, 4.372], [-1.261, 3.633, 5.892], [-3.781, 3.631, 5.898], [-2.525, 1.456, 5.892], [-12.589, 1.456, 5.896], [-11.326, 3.637, 5.909], [-5.045, 1.451, 5.91], [-6.305, 3.632, 5.916], [-10.069, 1.455, 5.913], [-8.812, 3.627, 5.919], [-7.552, 1.452, 5.923], [-2.52, 0.003, 6.397], [-1.262, 2.178, 6.397], [-3.788, 2.177, 6.407], [-12.586, 0.001, 6.404], [-5.044, -0.007, 6.417], [-11.326, 2.184, 6.413], [-6.297, 2.18, 6.435], [-7.564, -0.001, 6.436], [-10.065, 4.365, 6.428], [-8.81, 2.177, 6.436], [-2.52, 4.361, 7.923], [-1.263, 2.181, 7.924], [-3.785, 2.177, 7.939], [-12.585, 0.002, 7.935], [-5.042, 4.354, 7.955], [-11.33, 2.186, 7.954], [-6.298, 2.172, 7.979], [-7.56, 4.358, 7.984], [-10.075, -0.004, 7.975], [-8.804, 2.176, 7.989], [-2.524, 2.911, 8.434], [-3.778, 0.719, 8.449], [-1.26, 0.726, 8.437], [-12.593, 2.908, 8.448], [-5.04, 2.901, 8.479], [-11.331, 0.735, 8.472], [-6.302, 0.715, 8.497], [-10.065, 2.905, 8.491], [-7.548, 2.905, 8.509], [-8.822, 0.724, 8.509], [-2.525, 2.906, 9.957], [-3.778, 0.713, 9.975], [-1.264, 0.729, 9.955], [-0.001, 2.905, 9.975], [-5.034, 2.896, 10.021], [-11.335, 0.732, 10.009], [-6.297, 0.711, 10.045], [-10.071, 2.911, 10.049], [-7.547, 2.902, 10.072], [-8.82, 0.73, 10.07], [-2.522, 1.462, 10.463], [-3.776, 3.62, 10.514], [-1.258, 3.628, 10.471], [-5.031, 1.431, 10.508], [-0.022, 1.448, 10.499], [-11.334, 3.645, 10.518], [-10.091, 1.463, 10.57], [-6.279, 3.617, 10.594], [-7.554, 1.45, 10.598], [-8.805, 3.641, 10.588], [-2.54, 1.526, 11.829], [-1.234, 3.609, 11.842], [-5.017, 1.37, 11.873], [-3.762, 3.623, 11.928], [-0.082, 1.418, 11.875], [-11.402, 3.652, 11.908], [-10.135, 1.566, 11.974], [-7.537, 1.459, 11.991], [-8.715, 3.616, 12.003], [-6.225, 3.582, 12.037], [-2.345, 0.146, 13.115], [-11.658, 2.227, 13.294], [-4.852, 2.554, 13.335], [-7.461, 0.146, 13.406], [-10.086, 0.061, 13.352], [-0.23, 0.068, 14.686], [-2.233, 2.34, 14.823], [-4.486, 0.309, 15.041], [-9.063, 2.296, 15.096], [-10.536, 0.118, 15.936], [0.075, 2.276, 16.236], [-6.429, 2.394, 15.608], [-2.135, 0.177, 16.385], [-3.842, 2.393, 16.911], [-8.079, 0.15, 16.854], [-5.481, 0.182, 17.431], [-10.152, 2.31, 17.659], [-12.232, 0.122, 18.047], [-1.375, 2.345, 18.434], [-7.664, 2.342, 18.439], [-3.104, 0.199, 18.819], [-5.178, 2.378, 19.21], [-9.854, 0.141, 19.435], [-7.259, 0.169, 20.025], [-11.489, 2.296, 19.956], [-0.608, 0.154, 20.48], [-2.818, 2.403, 20.634], [-8.906, 2.288, 21.259], [-4.798, 0.211, 20.931]]}, "structure_relaxed_in_r2scan": {"lattice_angstrom": [[0.0, 4.361, 0.0], [-12.589, 0.0, 0.0], [4.837, 0.369, 34.857]], "species": ["Rh", "Rh", "Rh", "Rh", "Rh", "Hf", "Hf", "Hf", "Hf", "O", "O", "O", "O", "O", "O", "O", "O", "O", "O", "C", "C", "C", "C", "C", "C", "C", "C", "C", "C", "C", "C", "C", "C", "C", "C", "C", "C", "C", "C", "C", "C", "C", "C", "C", "C", "C", "C", "C", "C", "C", "C", "C", "C", "C", "C", "C", "C", "C", "C", "C", "C", "C", "C", "C", "C", "C", "C", "C", "C", "C", "C", "C", "C", "C", "C", "C", "C", "C", "C", "C", "C", "C", "C", "C", "C", "C", "C", "C", "C", "C", "C", "C", "C", "C", "C", "C", "C", "C", "C", "C", "C", "C", "C", "C", "C", "C", "C", "C", "C", "C", "C", "C", "C", "C", "C", "C", "C", "C", "C", "C", "C", "C", "C", "C", "C", "C", "C", "C", "C", "C", "C", "C", "C", "C", "C", "C", "C", "C", "C", "C", "C", "C", "C", "C", "C", "C", "C", "C", "C", "C", "C", "C", "C", "C", "C", "C", "C", "C", "C", "C", "C", "C", "C", "C", "C", "C", "C", "C", "C", "C", "C", "C", "C", "C", "C", "C", "C", "C", "C", "C", "C", "C", "C", "C", "C", "C", "C", "C", "C", "C", "C", "C", "C", "C", "C", "C", "C", "C", "C", "C", "C", "C", "C", "C", "C", "C", "C", "C", "C", "C", "C", "C", "C", "C", "C", "C", "C", "C", "C", "O", "O", "O", "O", "O", "O", "O", "O", "O", "O", "Hf", "Hf", "Hf", "Hf", "Rh", "Rh", "Rh", "Rh", "Rh", "Hf", "Rh", "Rh", "Hf", "Rh", "Rh", "Hf", "Rh", "Rh", "Hf", "Hf", "Rh", "Rh", "Hf", "Rh", "Rh", "Hf", "Rh", "Rh", "Hf"], "cartesian_positions_angstrom": [[-11.07, 2.051, -13.053], [-3.032, 3.993, -12.985], [-5.293, 1.967, -12.775], [-7.346, 4.288, -12.709], [-10.042, 4.283, -11.316], [-0.076, 4.215, -11.334], [-2.721, 1.752, -11.287], [-8.458, 2.12, -11.235], [-5.299, 4.182, -11.056], [-1.323, 0.757, -9.98], [-11.41, 0.736, -9.956], [-0.017, 2.901, -9.935], [-10.005, 2.795, -9.928], [-8.732, 0.698, -9.855], [-7.463, 2.941, -9.825], [-3.816, 0.714, -9.885], [-2.532, 2.969, -9.841], [-6.334, 0.764, -9.779], [-5.004, 2.828, -9.774], [-11.337, 0.717, -8.548], [-1.277, 0.734, -8.541], [-0.004, 2.903, -8.546], [-10.048, 2.896, -8.528], [-8.8, 0.713, -8.473], [-7.528, 2.913, -8.453], [-2.524, 2.918, -8.474], [-6.305, 0.732, -8.417], [-3.793, 0.73, -8.468], [-5.028, 2.895, -8.412], [-11.326, 3.625, -8.026], [-0.008, 1.45, -8.026], [-10.069, 1.44, -8.002], [-1.26, 3.64, -8.0], [-8.804, 3.624, -7.961], [-2.524, 1.454, -7.982], [-7.554, 1.46, -7.926], [-6.289, 3.631, -7.909], [-3.773, 3.64, -7.933], [-5.039, 1.451, -7.91], [-11.331, 3.629, -6.459], [-12.592, 1.452, -6.461], [-10.08, 1.45, -6.445], [-1.253, 3.642, -6.448], [-8.816, 3.633, -6.42], [-7.561, 1.453, -6.401], [-2.517, 1.455, -6.431], [-3.774, 3.64, -6.403], [-6.294, 3.63, -6.389], [-5.033, 1.446, -6.389], [-11.335, 2.177, -5.936], [-12.587, 4.362, -5.935], [-1.256, 2.184, -5.933], [-10.079, 4.358, -5.926], [-8.822, 2.179, -5.911], [-2.511, 4.365, -5.912], [-7.556, -0.002, -5.889], [-3.774, 2.182, -5.896], [-6.296, 2.175, -5.882], [-5.036, -0.003, -5.878], [-12.588, 0.004, -4.38], [-1.256, 2.183, -4.38], [-11.333, 2.183, -4.381], [-10.077, -0.001, -4.377], [-8.82, 2.18, -4.37], [-2.512, 0.002, -4.37], [-7.56, -0.001, -4.356], [-3.77, 2.183, -4.36], [-6.297, 2.18, -4.353], [-5.032, 4.36, -4.351], [-3.772, 0.729, -3.849], [-5.034, 2.905, -3.846], [-1.257, 0.73, -3.86], [-2.512, 2.909, -3.854], [-11.331, 0.729, -3.864], [0.0, 2.909, -3.864], [-8.82, 0.727, -3.853], [-10.075, 2.907, -3.859], [-6.296, 0.726, -3.846], [-7.559, 2.906, -3.848], [-3.777, 0.727, -2.313], [-5.036, 2.907, -2.313], [-1.259, 0.727, -2.313], [-2.518, 2.907, -2.313], [-11.33, 0.727, -2.313], [0.0, 2.907, -2.313], [-8.812, 0.727, -2.313], [-10.071, 2.907, -2.313], [-6.294, 0.727, -2.313], [-7.553, 2.907, -2.313], [-2.518, 1.454, -1.799], [-3.777, 3.634, -1.799], [0.0, 1.454, -1.799], [-1.259, 3.634, -1.799], [-10.071, 1.454, -1.799], [-11.33, 3.634, -1.799], [-7.553, 1.454, -1.799], [-8.812, 3.634, -1.799], [-5.036, 1.454, -1.799], [-6.294, 3.634, -1.799], [-2.518, 1.454, -0.257], [-3.777, 3.634, -0.257], [0.0, 1.454, -0.257], [-1.259, 3.634, -0.257], [-10.071, 1.454, -0.257], [-11.33, 3.634, -0.257], [-7.553, 1.454, -0.257], [-8.812, 3.634, -0.257], [-5.036, 1.454, -0.257], [-6.294, 3.634, -0.257], [-1.259, 2.18, 0.257], [-2.518, 4.361, 0.257], [-11.33, 2.18, 0.257], [0.0, 4.361, 0.257], [-8.812, 2.18, 0.257], [-10.071, 4.361, 0.257], [-6.294, 2.18, 0.257], [-7.553, 4.361, 0.257], [-3.777, 2.18, 0.257], [-5.036, 4.361, 0.257], [-1.259, 2.18, 1.799], [-2.518, 4.361, 1.799], [-11.33, 2.18, 1.799], [0.0, 4.361, 1.799], [-8.812, 2.18, 1.799], [-10.071, 4.361, 1.799], [-6.294, 2.18, 1.799], [-7.553, 4.361, 1.799], [-3.777, 2.18, 1.799], [-5.036, 4.361, 1.799], [0.0, 2.907, 2.313], [-1.259, 0.727, 2.313], [-10.071, 2.907, 2.313], [-11.33, 0.727, 2.313], [-7.553, 2.907, 2.313], [-8.812, 0.727, 2.313], [-5.036, 2.907, 2.313], [-6.294, 0.727, 2.313], [-2.518, 2.907, 2.313], [-3.777, 0.727, 2.313], [0.003, 2.908, 3.851], [-1.256, 0.728, 3.85], [-10.067, 2.907, 3.856], [-11.326, 0.728, 3.854], [-7.558, 2.907, 3.857], [-8.812, 0.727, 3.858], [-5.04, 2.907, 3.855], [-6.298, 0.725, 3.856], [-2.519, 2.91, 3.85], [-3.78, 0.729, 3.852], [-3.782, 3.635, 4.364], [-1.257, 3.635, 4.362], [-2.518, 1.456, 4.359], [-12.584, 1.455, 4.364], [-5.042, 1.453, 4.369], [-6.301, 3.632, 4.371], [-11.324, 3.634, 4.366], [-7.555, 1.454, 4.372], [-10.068, 1.454, 4.37], [-8.812, 3.636, 4.374], [-1.256, 3.636, 5.898], [-3.784, 3.634, 5.902], [-2.52, 1.454, 5.895], [-12.583, 1.456, 5.901], [-11.323, 3.634, 5.906], [-5.04, 1.455, 5.911], [-6.298, 3.63, 5.917], [-10.066, 1.453, 5.915], [-8.81, 3.636, 5.922], [-7.557, 1.453, 5.921], [-2.521, -0.0, 6.405], [-1.257, 2.182, 6.406], [-3.781, 2.18, 6.417], [-12.581, 0.002, 6.412], [-5.045, -0.0, 6.424], [-11.321, 2.182, 6.421], [-6.3, 2.177, 6.437], [-7.554, -0.0, 6.439], [-10.067, 4.361, 6.432], [-8.811, 2.182, 6.438], [-2.52, 4.358, 7.934], [-1.255, 2.183, 7.936], [-3.784, 2.177, 7.954], [-12.587, 0.004, 7.946], [-5.041, 4.358, 7.965], [-11.322, 2.18, 7.961], [-6.298, 2.177, 7.988], [-7.558, 4.356, 7.992], [-10.061, 0.002, 7.981], [-8.809, 2.181, 7.992], [-2.521, 2.908, 8.443], [-3.778, 0.718, 8.459], [-1.263, 0.728, 8.444], [-12.581, 2.908, 8.453], [-5.04, 2.907, 8.487], [-11.325, 0.728, 8.475], [-6.302, 0.717, 8.499], [-10.064, 2.91, 8.498], [-7.552, 2.905, 8.517], [-8.811, 0.731, 8.518], [-2.518, 2.911, 9.965], [-3.776, 0.724, 9.988], [-1.266, 0.727, 9.965], [-0.003, 2.901, 9.979], [-5.026, 2.909, 10.039], [-11.335, 0.728, 10.016], [-6.294, 0.718, 10.052], [-10.068, 2.911, 10.055], [-7.543, 2.908, 10.082], [-8.816, 0.73, 10.083], [-2.522, 1.468, 10.47], [-3.759, 3.636, 10.525], [-1.251, 3.626, 10.473], [-5.03, 1.442, 10.527], [-0.023, 1.445, 10.502], [-11.338, 3.639, 10.525], [-10.094, 1.458, 10.588], [-6.275, 3.625, 10.598], [-7.55, 1.455, 10.602], [-8.804, 3.639, 10.606], [-2.546, 1.535, 11.832], [-1.222, 3.592, 11.835], [-5.019, 1.393, 11.894], [-3.736, 3.644, 11.941], [-0.09, 1.42, 11.876], [-11.407, 3.656, 11.907], [-10.135, 1.564, 11.986], [-7.536, 1.458, 11.992], [-8.732, 3.62, 12.014], [-6.233, 3.598, 12.036], [-2.256, 0.177, 13.111], [-11.685, 2.237, 13.29], [-4.834, 2.606, 13.343], [-7.478, 0.144, 13.391], [-10.101, 0.074, 13.371], [-0.21, 0.066, 14.764], [-2.265, 2.39, 14.83], [-4.526, 0.364, 15.04], [-9.076, 2.304, 15.109], [-10.5, 0.143, 15.966], [0.042, 2.271, 16.248], [-6.45, 2.441, 15.61], [-2.202, 0.215, 16.369], [-3.87, 2.424, 16.946], [-8.074, 0.172, 16.958], [-5.457, 0.2, 17.471], [-10.147, 2.329, 17.65], [-12.257, 0.128, 18.071], [-1.362, 2.362, 18.456], [-7.655, 2.362, 18.456], [-3.054, 0.234, 18.841], [-5.163, 2.395, 19.262], [-9.853, 0.163, 19.442], [-7.236, 0.19, 19.952], [-11.44, 2.3, 19.966], [-0.518, 0.149, 20.542], [-2.764, 2.453, 20.665], [-8.859, 2.283, 21.301], [-4.811, 0.221, 20.947]]}}], "notes_on_the_results": {"notes": ["the search could add or remove atoms at the chemical potentials given, as if from a reservoir, and the interface energy includes what that gained; had the two crystals been their only source, with pure elements left over, the same cells would give −3.79 J/m², or less if those elements reacted in turn"]}, "run_times": ["structure search with the learned potential PET-MAD (258 atoms): 1,804 s on 16 vCPUs (AMD EPYC).", "r²SCAN relaxation in our DFT code (258 atoms): 1,064 s on 16 vCPUs (Intel Xeon).", "r²SCAN single point in our DFT code (258 atoms): 786 s on 16 vCPUs (AMD EPYC)."]}